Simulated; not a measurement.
{"formula": "Sc2PtAu", "space_group": "Amm2", "property": "plasma frequency and Fermi velocity", "method": {"name": "r²SCAN", "program": "The DFT code and BoltzTraP2 26.3.1", "known_error": "In our tests on 28 metals, its plasma frequencies missed the measured ones by 13% in the median and were mostly too high, most of all in the magnets Fe and FeSn, at 1.7 and 2.6 times the measured."}, "notes": ["BoltzTraP2 interpolated the bands from 430 irreducible k-points. The sums over the Fermi surface are at 300 K, without spin–orbit coupling. The plasma frequency is Drude's, unscreened. All electrons are taken to have one mean free path λ, which isn't calculated. Correlations that make electrons heavier are left out."], "caution": "The crystal's structure or ground state is in some doubt; see the notes after the results.", "values": {"plasma_frequency_eV": 4.07, "rms_fermi_velocity_1e5_m_per_s": 4.63, "resistivity_times_mean_free_path_1e-16_ohm_m2": 14.8, "lowest_plasma_frequency_eV": 3.38, "highest_plasma_frequency_eV": 4.4, "resistivity_times_mean_free_path_along_best_axis_1e-16_ohm_m2": 12.5, "resistivity_times_mean_free_path_along_worst_axis_1e-16_ohm_m2": 19.5}, "structure": {"cell": {"a": 4.425, "b": 3.414, "c": 10.19}, "sites": [["Sc", "2a", 0, 0, 0], ["Sc", "2b", 0.5, 0, 0.281], ["Pt", "2a", 0, 0, 0.7319], ["Au", "2b", 0.5, 0, 0.5525]], "relaxed_in": "r²SCAN", "starting_structure": "a calculated one from the Alexandria database"}, "ground_state": {"method": "r²SCAN", "program": "dft", "energy_above_hull_meV_per_atom": 17, "magnetic_order": "none"}, "notes_on_the_results": {"notes": ["The plasma frequency is 4.40 eV along a, 4.35 along b and 3.38 along c, with a root mean square of 4.07. On their own k-mesh, these sums have 0.57 states per eV and atom at the Fermi level.", "The resistivity times λ is 12.5 × 10⁻¹⁶ Ω m² along a, 14.1 along b and 19.5 along c, with a harmonic mean of 14.8.", "The remaining notes are on the crystal's structure and ground state.", "Another structure of this formula, one built by analogy with a form of Er₂PtAu, in space group Pmc2_1, lies 9 meV per atom below the crystal."]}, "run_times": {"this_property": ["r²SCAN single point with band energies, 3 runs (4 atoms, 576 k-points): from 25 s (bands at 430 k-points) to 68 s (bands at 192 k-points) on 4 vCPUs, summing to 2.0 min.", "BoltzTraP2, band interpolation and Boltzmann transport, 2 runs (4 atoms, 4 bands): 7 s (192 irreducible k-points) and 7 s (430 irreducible k-points) on 4 vCPUs (AMD EPYC).", "Together these used 8.9 vCPU-minutes."]}}